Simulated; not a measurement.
{"formula": "YGe", "space_group": "Cmcm", "property": "dilute substitutional solute", "of": {"solute": "Ta"}, "method": {"name": "r²SCAN supercell, relaxed in a fixed cell and corrected for its strain", "program": "dft", "known_error": "In pure non-magnetic metals, plain r²SCAN missed 22 measured heats of solution by 0.13 eV on average and up to 0.5, 32 changes of volume by 0.6 Å³ and up to 3.8, with transition metals' the worst, and 18 bindings with a vacancy by 0.07 eV and up to 0.2, and all three heats at saturation were 0.3 to 0.7 eV too high; no compound was checked."}, "notes": ["One atom of Ta took the place of one of Y or Ge in a supercell of 48 atoms that repeats every 10.7 Å, and the atoms were relaxed in the fixed cell. Each of two unlike sites was calculated."], "structure": {"cell": {"a": 4.286, "b": 10.729, "c": 3.955}, "sites": [["Y", "4c", 0, 0.1384, 0.25], ["Ge", "4c", 0, 0.4152, 0.25]], "relaxed_in": "r²SCAN", "starting_structure": "a calculated one from the Materials Project"}, "values": {"replaces": "Y", "heat_of_solution_from_its_element_eV": 0.66, "chemical_potential_of_the_replaced_atom_for_that_heat_from_its_element_eV": -1.74, "heat_of_solution_at_saturation_eV": 1.33, "change_of_volume_Å3_per_solute_atom": -15.9}, "ground_state": {"method": "r²SCAN", "program": "dft", "energy_above_hull_meV_per_atom": 0, "magnetic_order": "none"}, "notes_on_the_results": {"notes": ["Its heat of solution on Y is 0.66 eV, counted from bcc Ta (space group Im-3m). That is for the growth of the host that favours the solute most, with a chemical potential, counted from the element at 0 K, of −1.74 eV for Y, in equilibrium with solid Y₂Ge₃ from our own calculations. The heat would be 3.31 eV on Ge, in the growth that favours each. So those differences needn't be site preferences. The Ta prefers the site of Y to that of Ge by 3.15 eV where the host is grown poorest in Y, and the site of Y to that of Ge by 2.13 eV where it is poorest in Ge. At saturation the heat on Y is 1.33 eV, with chemical potentials, counted from the elements at 0 K, of −0.67 eV for Ta and −1.74 eV for Y, in equilibrium with solid Y₂Ge₃ from our own calculations and solid Y₂Ta₃Ge₄ from Alexandria. That heat depends on how stable solid Y₂Ge₃ and solid Y₂Ta₃Ge₄ really are, for which only a predicted structure was used. The higher the heat at saturation, the less dissolves.", "With the Ta on Y, relaxing moves the nearest atoms: 7 Ge by 0.03 to 0.27 Å inwards. The Ta ends 0.10 Å off the site, and as nearest neighbours has 7 Ge at 2.80 to 3.10 Å. By the cell's stress and the host's bulk modulus, each atom of Ta would shrink the crystal by 15.9 Å³, or 70% of a mean atom's volume. For the fixed cell's strain, 0.04 eV has been taken off its energy there. For a large misfit, larger cells changed the heats by up to 0.2 eV in our three tests, and may change them by more. The Ta has next to no moment.", "On Ge the Ta would change the volume by +10.1 Å³, and has 2 Ge at 2.61 Å and 7 Y at 3.01 to 3.12 Å.", "No site between the atoms was calculated. Each cell was relaxed again after the Ta had been pushed 0.3 Å off its place, so that no symmetry could hold it. That gained no more than 0.02 eV. A lower form may still have been missed. Zero-point motion and the entropy of vibrations are left out."]}, "run_times": {"this_property": ["Choice of a supercell: 3 s on 16 vCPUs (Intel Xeon).", "r²SCAN single point, 3 runs (4 atoms, 1,728 k-points): 14 to 15 s each on 4 vCPUs (AMD EPYC), summing to 44 s.", "r²SCAN single point, 4 runs (48 atoms): from 52 s (16 k-points, spin-polarised) to 3.3 min (144 k-points) on 16 vCPUs (AMD EPYC), summing to 9.4 min.", "r²SCAN relaxation in a fixed cell, 6 runs (48 atoms, 16 k-points): from 37 s (5 steps) to 78 s (6 steps) on 16 vCPUs (AMD EPYC), summing to 5.0 min.", "Together these used 3.9 vCPU-hours.", "Its runs, timed or not, include those on the perfect crystal, but not any shared ones behind its elements' energies and its competing phases."]}}